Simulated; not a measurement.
{"formula": "La2FeRuSi2", "space_group": "P-4m2", "property": "magnetic ordering temperature, exchange couplings and magnons", "method": {"name": "r²SCAN linear response, with a classical Monte Carlo", "program": "The DFT code and UppASD 6.0.2"}, "notes": ["The spins are turned slightly, with all the electrons free to relax, and the energy is mapped on E = −Σ J e·e over pairs of unit vectors, so a positive J favours parallel spins.", "The Curie–Weiss temperature is much rougher than an ordering temperature, and can have the wrong sign where couplings compete.", "A coupling's neighbours are the number of such pairs that an atom of its first site has, on average.", "The remaining notes are on the crystal's structure and ground state.", "r²SCAN puts the magnetic metals Cr, Fe and Co too low in energy beside many of their compounds, so one that has been made can seem unstable, most of all where that element is among its competing phases.", "r²SCAN can give a metal moments that are too large, or that the real one lacks, and can choose the wrong order."], "caution": "Some of these results are doubtful; see the notes after them.", "structure": {"cell": {"a": 4.19, "c": 7.124}, "sites": [["La", "2g", 0, 0.5, 0.3116], ["Fe", "1a", 0, 0, 0], ["Ru", "1b", 0.5, 0.5, 0], ["Si", "2g", 0, 0.5, 0.8377]], "relaxed_in": "r²SCAN", "starting_structure": "a calculated one from the Open Quantum Materials Database"}, "values": {"neel_temperature_K": 70, "mean_field_temperature_K": 112, "curie_weiss_temperature_K": -154, "model_keeps_the_order": true, "magnon_bandwidth_meV": 87, "fastest_magnon_speed_km_per_s": 42, "mean_spins_with_what_they_induce_μB": {"Fe": 0.84}, "chief_couplings": [{"pair": "Fe–Fe", "distance_Å": 4.19, "neighbours": 4, "spins": "opposed", "J_meV": -8.2}, {"pair": "Fe–Fe", "distance_Å": 5.93, "neighbours": 4, "spins": "parallel", "J_meV": -3.6}, {"pair": "Fe–Fe", "distance_Å": 7.12, "neighbours": 2, "spins": "opposed", "J_meV": -0.6}, {"pair": "Fe–Fe", "distance_Å": 8.27, "neighbours": 8, "spins": "parallel", "J_meV": -0.33}, {"pair": "Fe–Fe", "distance_Å": 8.38, "neighbours": 4, "spins": "parallel", "J_meV": 1.7}, {"pair": "Fe–Fe", "distance_Å": 11.77, "neighbours": 16, "spins": "parallel", "J_meV": 0.18}, {"pair": "Fe–Fe", "distance_Å": 12.57, "neighbours": 4, "spins": "opposed", "J_meV": 0.5}]}, "ground_state": {"method": "r²SCAN", "program": "dft", "energy_above_hull_meV_per_atom": 75, "magnetic_order": "antiferromagnetic"}, "notes_on_the_results": {"notes": ["In this calculation it is a metal.", "All of one atom's couplings add up to: Fe +28.9 meV. In such a sum each counts as positive where it favours this order. The model fades them out between 12 and 24 Å, and each sum is of the faded ones, though the chief couplings are given whole. In the model, parallel spins lie 34 meV per spin above this order, with the structure held.", "In the model this order is stable against every small turn, so no spiral, canting or other order lies lower.", "Moments this small change their size as they turn, which the model leaves out, so the temperatures may be wrong by a factor of two or more. Couplings that oppose this order cancel 42% of those that favour it. The Monte Carlo's figure is sensitive to errors in that share.", "The magnons are from linear spin-wave theory without anisotropy. The long waves' speed in the slowest direction couldn't be settled. The higher magnons would be broadened by the electrons' spin flips. The model holds these small moments at a fixed size, so its magnons may be far off.", "The response is on a k-mesh of 432 points, with a smearing of 0.1 eV.", "A metal's distant couplings converge slowly. In our test on 142 metals of up to 16 atoms, by the force theorem, a k-mesh 1.5 times as fine, with the couplings faded out by 36 Å, changed the mean-field temperature by a median 1%. It changed those stiffnesses and magnon speeds that we would give as values by a median 3%, and one in ten by over 14%, and it reversed the order's stability against small turns in 9 of the metals."]}, "run_times": {"this_property": ["r²SCAN single point (12 atoms, 75 k-points, spin-polarised, light settings): 21 s on 4 vCPUs (AMD EPYC).", "r²SCAN single point with exchange couplings (12 atoms, 432 k-points, spin-polarised): 8.0 min on 16 vCPUs (Intel Xeon).", "UppASD, classical Heisenberg Monte Carlo temperature scan with the model's ground state and spin waves (2 spins and 474 couplings per cell, supercells of some thousands of spins): 4.9 min on 2 vCPUs (Intel Xeon).", "Together these used 2.3 vCPU-hours."]}}